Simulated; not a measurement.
{"reaction": "[Pt(NO₃)(H₂O)₃]⁺ ⇌ [Pt(NO₃)(OH)(H₂O)₂] + H⁺", "what": "Loss of a proton from Pt(II) with 1 × nitrate, at a net charge of +1", "ligand": {"name": "nitrate", "as_a_neutral_molecule": "HNO₃", "SMILES_without_its_movable_protons,_and_with_its_donors_numbered": "[O-:1][N+]([O-:2])=[O:3]"}, "about": "An equilibrium in water at 25 °C and infinite dilution, of the sort that decides what wet etches, cleans and polishes dissolve and keep in solution. A complex here has one central atom, and is given in its lowest form found, with whatever number of bound waters that has. Ions and ligands are crossed to fill series, so many of these species would really precipitate, polymerise or react further, or form too slowly to be seen, and none of that is considered.", "series": ["Loss of a proton from M(II) with 1 × nitrate, at a net charge of +1", "Loss of a proton from Pt(II) with 1 × L, at a net charge of +1", "Loss of a proton from Pt(II) with n × nitrate, at a net charge of +2 − n", "Loss of a proton from Pt(II) with 1 × nitrate, at a net charge of q"], "method": {"solvent": "There are two models of the water, both inside a continuum. The fuller one gives each solute 12 explicit outer waters, beyond any that are bound to its centre. The other has no outer waters. The continuum has no hydrogen bonds, and hydrates small or highly charged ions too weakly, so without outer waters a reaction that neutralises charge is often too favourable by many powers of ten.", "structures": "The learned potential OrbMol-v2, with a cheap continuum and corrections from DFT, searched the number of bound waters, the donors, the protons' places, the shape and the conformation. The lowest forms were then relaxed in B3LYP-D4 by PySCF, in C-PCM water with SMD's radii, with def2-SVP on H to F, def2-TZVP on heavier atoms (less the main groups' f functions), and diffuse functions on N, chalcogens and halogens. They were ranked by their free energy in ωB97M-V, the main method, less 8 kJ/mol for each bound water, which is our estimate of its gain from outer waters. The lowest was given outer waters, as were any close second and any likely form with one or two more bound waters, which may last only among outer ones. The lowest of those was then taken, by that method and the potential's vibrations, or by DFT's own where those were in doubt. It's used in every method. The model with no outer waters uses the form from which that cluster was begun, which needn't be its own lowest. Except under its clusters, a species is described below as it is with no outer waters.", "outer_waters": "The learned potential searched about 250 arrangements of the outer waters on that form, and B3LYP-D4 relaxed the whole of the likeliest cluster in which the solute keeps its protons and ligands. Its vibrations are from one-sided differences of DFT's forces, less the potential's estimate of their anharmonic error. A solute X has the chemical potential of X(H₂O)₁₂, less that of (H₂O)₁₂ at a twelfth of the liquid's concentration. One minimum so stands for the liquid's many arrangements. Bound waters may come off as it relaxes, which leaves more than 12 outer ones, and those further ones are subtracted at water's own chemical potential. The solute's conformation isn't searched again among the waters, so it may keep an inner hydrogen bond that they would really open. A free ligand, or an ion with only water's ligands, usually has the mean of two or three independent searches. Any CCSD(T) value with outer waters is ωB97M-V's, plus what CCSD(T) changes in the reaction without them, in which each proton is for this counted as H₃O⁺ less H₂O. There is none if a species has another form among the waters.", "free_energies": "All methods share the terms for nuclear motion: a rigid rotor with B3LYP-D4's unscaled harmonic vibrations, from differences of its forces, with Grimme's free-rotor entropy for modes under about 100 cm⁻¹. Small imaginary wavenumbers, which waters' nearly free turns often give, count as real. The terms include the spin's multiplicity and the symmetry number, which for a complex and its clusters is that of its donors on the nearest ideal polyhedron, halved if it's chiral and its ligand isn't. A linear complex has the whole molecule's, if that is larger. Other forms, conformers and orbital degeneracy aren't counted. Solutes are at 1 mol/L, and water is the pure liquid.", "energies": "Final energies are single points by PySCF, in the def2-TZVPD basis with density fitting, in SMD's continuum of water at 25 °C, with SMD18's radii for Br and I and at least 2 Å for each metal. Elements past Kr have def2's scalar-relativistic core potentials, and there is no other relativity, no spin–orbit coupling and no counterpoise correction. The second continuum is C-PCM, with 1.2 times the van der Waals radii (1.32 Å for H, and at least 2.4 Å for metals) and no surface tensions. The values in a vacuum are on the same structures. There most ions with two or more negative charges don't bind their last electrons, which only the basis holds in. CCSD(T) is a composite estimate of its basis limit in a vacuum, with ωB97M-V's solvation energy added: Hartree–Fock in quadruple zeta, MP2's correlation extrapolated from triple and quadruple zeta (both by PySCF), and Psi4's DLPNO-CCSD(T) less its local MP2 in triple zeta, with its normal cut-offs, but for a tight one on pairs and looser ones on triples. The bases are jun-cc-pV(n+d)Z for H, B to F and Al to Cl, cc-pwCVnZ for the d block, and aug-cc-pwCVnZ less its highest diffuse shell for the heavier p block, with core potentials from Cu on. The d block's outer cores and the heavier p block's d shells are correlated, and other cores are frozen. On 14 small reactions of ours, the local approximation was 0.014 eV (0.6% of their mean size) from canonical CCSD(T) on average, and at most 0.04 eV (3%), and bound every complex a little too weakly.", "water": "With outer waters, a water molecule's chemical potential is the step from (H₂O)₁₂ to (H₂O)₁₃, by the means of about 16 searches of each. Without them, it's that of one molecule in the continuum, at 55.34 mol/L.", "protons": "With outer waters, the proton's chemical potential is calculated, as the step from (H₂O)₁₂ to H⁺(H₂O)₁₂. Without them it isn't calculated: its hydration free energy is −1112.5 kJ/mol, which Tissandier and colleagues derived from measurements (as given by Kelly, Cramer and Truhlar, J. Phys. Chem. B 111, 408).", "properties": "Charges, spins and Wiberg's bond orders are of ωB97M-V's orbitals in SMD, in intrinsic atomic orbitals that are built on the free atoms' Hartree–Fock orbitals. The frontier levels are that calculation's too, where the lowest empty one is often a diffuse state, and the dipole is about the centre of mass.", "tests": "Of 464 species that were searched again with twice the starts, 13 came out over 14 kJ/mol lower with outer waters, which is 2.5 powers of ten in a constant, and 13 as much higher. The largest fall was 25 kJ/mol. Of 925 searches of outer waters on ions that had several, 1 ended over 25 kJ/mol above their middle one, or the lower of two. Such a stray is left out, but wouldn't be noticed in a complex with a ligand, which nearly always has only one. In 189 reactions with no outer waters, ωB97M-V/def2-QZVPPD was 2.9 kJ/mol from the main method on average (4.2% of their free energies' mean size). In 189 reactions with no outer waters, ωB97M-V by Psi4 was 0.9 kJ/mol from the main method on average (1.3% of their free energies' mean size).", "runs": "The runs below include those on rival forms, whose warnings needn't apply to the forms that are used."}, "results": [{"model": "with 12 outer waters", "equation": "[Pt(NO₃)(H₂O)₃]⁺ ⇌ [Pt(NO₃)(OH)(H₂O)₂] + H⁺", "known_error": "Against 183 pKa values of complexes and oxoacids that were measured, or follow from measured constants, ωB97M-V's values with 12 outer waters were 1.6 powers of ten off on average (26% of their mean size), with a mean error of −0.3. The other methods' average misses were: PBE0-D3(BJ) 2.2, r²SCAN-D4 2.6, CCSD(T) 2.1 (on 81). Between like-charged cases that differ only in the ion or the ligand, the 1548 changes were off by 55% of their measured mean size, and 90% of the 1221 of a power of ten or more had the right sign. Within one oxidation state, the 563 changes were off by 80% of their measured mean size, and 85% of the 362 of a power of ten or more had the right sign. The check of ωB97M-V, whose marks were 2 powers of ten, 50% and 85%, was missed. For the 50 with this case's charges, the mean error was −0.1, with a standard deviation of 2.5. Too few have this ion or this ligand to give an error for those.", "scatter": "Independent searches of one solute's outer waters scatter by about 6 kJ/mol, which here is a standard deviation of about 1.4 in the value.", "pKa": {"ωB97M-V": 1.0, "PBE0-D3(BJ)": 0.4, "r²SCAN-D4": -0.9, "CCSD(T)": 0.7}, "agreement": "The 4 methods differ in sign, and span 1.9, or 190% of ωB97M-V's value. They share the structures and the model of the water, whose errors aren't in that spread."}, {"model": "with no outer waters", "equation": "[Pt(NO₃)(H₂O)₃]⁺ ⇌ [Pt(NO₃)(OH)(H₂O)₂] + H⁺", "known_error": "Against 184 pKa values of complexes and oxoacids that were measured, or follow from measured constants, ωB97M-V's values with no outer waters were 3.7 powers of ten off on average (61% of their mean size), with a mean error of −1.6. The other methods' average misses were: PBE0-D3(BJ) 3.7, r²SCAN-D4 3.6, LC-ωPBE-D3(BJ) 3.8, CCSD(T) 4.3 (on 98). Between like-charged cases that differ only in the ion or the ligand, the 1583 changes were off by 91% of their measured mean size, and 87% of the 1256 of a power of ten or more had the right sign. Within one oxidation state, the 564 changes were off by 118% of their measured mean size, and 85% of the 363 of a power of ten or more had the right sign. The check of ωB97M-V, whose marks were 2 powers of ten, 50% and 85%, was missed. For the 50 with this case's charges, the mean error was −2.6, with a standard deviation of 3.1. Too few have this ion or this ligand to give an error for those.", "pKa": {"ωB97M-V": -1.6, "PBE0-D3(BJ)": 0.5, "r²SCAN-D4": -1.2, "LC-ωPBE-D3(BJ)": 1.3, "CCSD(T)": -0.2}, "agreement": "The 5 methods differ in sign, and span 2.9, or 181% of ωB97M-V's value. They share the structures and the model of the water, whose errors aren't in that spread.", "in_another_continuum": {"ωB97M-V in C-PCM": -4.7}}], "free_energy's_parts_kJ_per_mol": {"ωB97M-V energy in a vacuum": 892.4, "ωB97M-V SMD solvation": 268.1, "the protons' cited hydration": -1112.5, "B3LYP-D4 nuclear motion, with spin and symmetry": -57.1, "total with no outer waters": -9.1, "ωB97M-V change to the model with outer waters": 14.7, "total with 12 outer waters": 5.5}, "species": [{"species": "[Pt(NO₃)(H₂O)₃]⁺", "spin": "singlet", "spins_tried": ["singlet"], "coordination_number": 4, "shape": "square planar", "opposite_each_other": ["H₂O and H₂O", "H₂O and O of NO₃"], "bonds_to_the_centre": [{"donor": "O of NO₃", "B3LYP-D4_lengths_Å": [2.017], "ωB97M-V_bond_orders": [0.41]}, {"donor": "H₂O", "B3LYP-D4_lengths_Å": [2.035, 2.048, 2.05], "ωB97M-V_bond_orders": [0.39, 0.36, 0.36]}], "ωB97M-V_charges_e": {"Pt": 0.96, "NO₃": -0.65, "H₂O, on average": 0.23}, "most_positive_proton": {"on": "O", "ωB97M-V_charge_e": 0.459, "B3LYP-D4_bond_length_Å": 0.976}, "ωB97M-V_levels_eV": {"highest filled": -10.175, "lowest empty": 0.179}, "ωB97M-V_dipole_D": 16.91, "ωB97M-V_SMD_solvation_energy_kJ_per_mol": -387.1, "CCSD_T1_diagnostic": 0.0179, "B3LYP-D4_zero_point_energy_kJ_per_mol": 247.0, "symmetry_number": 2, "searched": {"relaxations by the learned potential": 528, "constitutions ranked by DFT": 17, "forms that DFT began to relax": 10}, "B3LYP-D4_harmonic_wavenumbers_cm⁻¹": "39i 34 81 117 156 172 178 208 214 280 335 337 473 475 498 652 677 741 780 785 807 837 848 946 1046 1300 1522 1582 1593 1597 3383 3685 3691 3723 3753 3757", "B3LYP-D4_atoms_Å": "Pt 0.000 0.000 0.000; O -0.704 0.770 1.727; N -1.372 0.140 2.658; O -1.693 0.803 3.630; O -1.648 -1.058 2.529; O -0.684 -1.901 0.246; O 0.782 -0.646 -1.780; O 0.642 1.921 -0.313; H -1.111 -1.911 1.140; H 0.046 -2.548 0.268; H 0.226 -0.389 -2.540; H 1.671 -0.287 -1.960; H 0.792 2.121 -1.256; H 1.486 2.107 0.139", "its_clusters_with_outer_waters": [{"hydrogen_bonds_given_to_the_outer_waters": 5, "hydrogen_bonds_taken_from_them": 4, "ωB97M-V_charge_on_them_e": 0.46, "B3LYP-D4_bonds_to_the_centre_Å": {"O of NO₃": [2.039], "H₂O": [2.029, 2.032, 2.058]}, "ωB97M-V_chemical_potential_less_that_with_no_outer_waters_kJ_per_mol": -45.5}], "the_first_cluster's_B3LYP-D4_atoms_Å": "Pt 0.000 0.000 0.000; O -1.360 0.960 1.177; N -2.074 0.393 2.111; O -2.842 1.117 2.726; O -1.949 -0.816 2.337; O -0.946 -1.827 0.011; O 1.388 -0.847 -1.219; O 0.881 1.822 -0.136; H -1.452 -1.902 0.845; H -0.266 -2.580 -0.015; H 1.100 -0.688 -2.178; H 2.323 -0.466 -1.106; H 1.033 2.028 -1.111; H 1.780 1.828 0.333; O 3.807 0.025 -0.867; H 4.141 0.522 -1.630; H 3.705 0.691 -0.141; O 0.876 -1.732 2.917; H -0.052 -1.474 2.770; H 1.170 -2.045 2.046; O 0.389 -0.324 -3.549; H 0.744 -0.763 -4.360; H -0.506 -0.708 -3.374; O 3.978 4.257 1.656; H 3.087 4.623 1.895; H 4.251 4.743 0.864; O 1.382 -1.524 -5.802; H 1.809 -0.891 -6.402; H 2.071 -2.179 -5.610; O 0.286 2.666 3.044; H -0.199 2.338 2.268; H 0.952 1.962 3.224; O 1.481 5.039 2.412; H 0.966 5.421 1.684; H 1.031 4.180 2.622; O 0.993 -3.519 -0.305; H 1.520 -2.787 -0.683; H 1.474 -3.802 0.488; O 2.157 0.639 3.403; H 2.654 0.562 4.231; H 1.723 -0.241 3.256; O 1.072 2.234 -2.725; H 0.827 1.360 -3.111; H 1.964 2.420 -3.057; O 3.165 1.732 1.115; H 2.915 1.330 1.983; H 3.522 2.639 1.306; O -1.958 -1.507 -2.738; H -2.744 -0.940 -2.747; H -1.771 -1.658 -1.791"}, {"species": "[Pt(NO₃)(OH)(H₂O)₂]", "spin": "singlet", "spins_tried": ["singlet"], "coordination_number": 4, "shape": "square planar", "opposite_each_other": ["H₂O and O of NO₃", "H₂O and OH"], "bonds_to_the_centre": [{"donor": "O of NO₃", "B3LYP-D4_lengths_Å": [2.021], "ωB97M-V_bond_orders": [0.39]}, {"donor": "OH", "B3LYP-D4_lengths_Å": [1.979], "ωB97M-V_bond_orders": [0.56]}, {"donor": "H₂O", "B3LYP-D4_lengths_Å": [2.059, 2.106], "ωB97M-V_bond_orders": [0.34, 0.28]}], "ωB97M-V_charges_e": {"Pt": 0.9, "NO₃": -0.69, "H₂O, on average": 0.19, "OH": -0.59}, "most_positive_proton": {"on": "O", "ωB97M-V_charge_e": 0.454, "B3LYP-D4_bond_length_Å": 0.975}, "ωB97M-V_levels_eV": {"highest filled": -9.133, "lowest empty": 0.461}, "ωB97M-V_dipole_D": 11.65, "ωB97M-V_SMD_solvation_energy_kJ_per_mol": -119.1, "CCSD_T1_diagnostic": 0.0185, "B3LYP-D4_zero_point_energy_kJ_per_mol": 211.7, "symmetry_number": 1, "searched": {"relaxations by the learned potential": 176, "constitutions ranked by DFT": 8, "forms that DFT began to relax": 9}, "B3LYP-D4_harmonic_wavenumbers_cm⁻¹": "3 74 113 138 152 159 188 200 212 248 301 334 423 453 576 637 703 735 785 790 807 817 979 1046 1303 1521 1577 1586 3553 3691 3753 3758 3777", "B3LYP-D4_atoms_Å": "Pt 0.000 0.000 0.000; O 0.830 1.725 0.650; N 1.464 2.584 -0.099; O 1.825 3.618 0.449; O 1.676 2.336 -1.290; O -0.950 -1.752 -0.519; O -1.296 0.174 1.485; O 1.281 -0.306 -1.643; H -1.733 -1.909 0.042; H -0.378 -2.533 -0.401; H -1.118 1.004 1.952; H 2.036 -0.878 -1.420; H 1.657 0.580 -1.837", "its_clusters_with_outer_waters": [{"hydrogen_bonds_given_to_the_outer_waters": 5, "hydrogen_bonds_taken_from_them": 6, "ωB97M-V_charge_on_them_e": 0.13, "B3LYP-D4_bonds_to_the_centre_Å": {"O of NO₃": [2.023], "OH": [2.015], "H₂O": [2.041, 2.067]}, "ωB97M-V_chemical_potential_less_that_with_no_outer_waters_kJ_per_mol": -37.9}], "the_first_cluster's_B3LYP-D4_atoms_Å": "Pt 0.000 0.000 0.000; O 1.382 1.403 0.462; N 1.568 2.475 -0.262; O 2.565 3.141 0.030; O 0.784 2.767 -1.154; O -1.288 -1.525 -0.422; O -0.916 0.297 1.770; O 1.023 -0.336 -1.764; H -1.864 -1.851 0.350; H -0.725 -2.340 -0.656; H -0.454 1.014 2.248; H 1.672 -1.073 -1.588; H 0.458 -0.597 -2.555; O -0.450 -0.900 -3.875; H -0.294 -1.799 -4.202; H -1.378 -0.907 -3.525; O 4.229 1.226 1.667; H 3.686 1.887 1.197; H 4.298 1.565 2.572; O 2.633 -2.264 -0.902; H 2.884 -1.931 0.007; H 3.453 -2.549 -1.331; O 0.214 -3.625 -0.763; H 1.121 -3.249 -0.831; H 0.128 -3.911 0.176; O 3.157 -1.370 1.576; H 3.467 -0.437 1.623; H 2.312 -1.405 2.077; O -2.689 -2.690 1.433; H -2.811 -2.090 2.209; H -1.964 -3.298 1.699; O -3.280 1.389 0.816; H -2.438 1.012 1.169; H -3.966 1.036 1.401; O 0.704 -1.666 2.917; H 0.083 -0.978 2.567; H 0.706 -1.553 3.880; O -2.849 -0.789 -2.597; H -3.501 -1.477 -2.797; H -2.413 -1.080 -1.764; O 0.940 2.008 3.233; H 1.281 1.377 3.885; H 1.457 1.829 2.427; O -0.289 -4.016 1.931; H 0.123 -3.227 2.367; H -0.080 -4.776 2.494; O -2.774 -0.792 3.411; H -2.063 -0.363 2.870; H -2.330 -1.100 4.215"}], "run_times": ["a search by a learned potential (OrbMol-v2, with a cheap continuum), with single points by B3LYP-D4 in C-PCM water in PySCF, 2 runs (3 to 17 atoms): 18 to 277 s each on 8 vCPUs (AMD EPYC).", "relaxation of the likeliest forms by B3LYP-D4 in C-PCM water, in PySCF, 4 runs (13 to 17 atoms): 154 to 557 s each on 8 vCPUs (AMD EPYC).", "a search by a learned potential (OrbMol-v2, with a cheap continuum), with single points and forces by B3LYP-D4 in C-PCM water in PySCF, 3 runs (16 to 17 atoms): 176 to 285 s each on 8 vCPUs (AMD EPYC, Intel Xeon).", "relaxation of the likeliest forms by B3LYP-D4 in C-PCM water, in PySCF (3 atoms): 17 s on 4 vCPUs (AMD EPYC).", "vibrations by B3LYP-D4 in C-PCM water, in PySCF (3 atoms): 5 s on 4 vCPUs (AMD EPYC).", "def2-TZVPD single points in PySCF, in four functionals in SMD water, and in ωB97M-V also in C-PCM and a vacuum, 10 runs (3 to 14 atoms): 11 to 379 s each on 4 vCPUs (AMD EPYC, Intel Xeon).", "vibrations by B3LYP-D4 in C-PCM water, in PySCF, 3 runs (13 to 14 atoms): 141 to 180 s each on 16 vCPUs (AMD EPYC).", "a search of outer waters by a learned potential (OrbMol-v2, with a cheap continuum), 2 runs (49 to 50 atoms): 609 to 841 s each on 32 vCPUs (AMD EPYC, Intel Xeon).", "relaxation with outer waters by B3LYP-D4 in C-PCM water, in PySCF, 2 runs (49 to 50 atoms): 799 to 949 s each on 16 vCPUs (AMD EPYC, Intel Xeon).", "vibrations with outer waters by B3LYP-D4 in C-PCM water, in PySCF, 4 runs (49 to 50 atoms): 1,348 to 3,781 s each on 32 vCPUs (AMD EPYC, Intel Xeon).", "def2-TZVPD single points in PySCF, in three functionals in SMD water, 2 runs (49 to 50 atoms): 1,036 to 1,316 s each on 16 vCPUs (AMD EPYC, Intel Xeon)."]}